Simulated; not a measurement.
{"formula": "Li2CaThS4", "space_group": "P2/m", "property": "band gap", "method": {"name": "HSE06, without phonons or spin–orbit coupling, but for the values that name the coupling", "program": "dft", "known_error": "In our tests on 150 semiconductors to which it gave 1 to 4 eV, HSE06 missed the measured gap by 0.3 eV on average, and was up to about 1 eV too narrow in ionic ones."}, "notes": ["HSE06's band edges were sought on its k-mesh, at points where the ground state's bands lie at or near their edges, and where its own levels pointed to a narrower gap. So a place that symmetry doesn't fix is usually taken from those bands, and is only rough.", "The change that spin–orbit coupling makes to the gap is from HSE06 made self-consistent with it.", "Coordinates of k are in the reciprocal axes of the conventional cell."], "values": {"band_gap_eV": 2.95, "gap_type": "indirect, but nearly direct", "valence_top_at": "near k = (0.03, 0.1, −0.03)", "conduction_bottom_at": "Γ", "least_direct_gap_eV": 2.96, "least_direct_gap_at": "Γ", "band_gap_with_spin_orbit_eV": 2.95, "gap_type_with_spin_orbit": "direct, or nearly so", "least_direct_gap_with_spin_orbit_eV": 2.95}, "structure": {"cell": {"a": 6.562, "b": 4.075, "c": 6.904, "beta": 109.43}, "sites": [["Li", "1a", 0, 0, 0], ["Li", "1f", 0, 0.5, 0.5], ["Ca", "1e", 0.5, 0.5, 0], ["Th", "1g", 0.5, 0, 0.5], ["S", "2m", 0.2488, 0, 0.7477], ["S", "2n", 0.2454, 0.5, 0.2574]], "relaxed_in": "r²SCAN", "starting_structure": "a calculated one from the Alexandria database"}, "ground_state": {"method": "r²SCAN", "program": "dft", "energy_above_hull_meV_per_atom": 44, "band_gap_eV": 2.52, "band_gap_with_spin_orbit_eV": 2.51, "magnetic_order": "none"}, "notes_on_the_results": {"notes": ["At their nearest, the two edges' k-points lie 0.16 Å⁻¹ apart."]}, "run_times": {"this_property": ["HSE06 single point with band energies, 2 runs (8 atoms): 4 s (24 k-points, bands at 1 k-point) and 8 s (54 k-points, bands at 7 k-points) on 16 vCPUs (AMD EPYC).", "HSE06+SOC single point with band energies (8 atoms, 24 k-points, bands at 1 k-point): 32 s on 16 vCPUs (Intel Xeon).", "Together these used 12 vCPU-minutes."]}}